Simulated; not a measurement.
{"material": "amorphous Ti₄₉Ta₂₃Ge₂₀Nb₈ oxide", "nominal_atomic_percent": {"Ge": 6.34, "Nb": 2.54, "O": 68.3, "Ta": 7.29, "Ti": 15.53}, "how_its_cells_were_made": "The learned potential PET-MAD-S 1.6 cooled 6 melts of about 101 atoms (starting temperature 3000 to 3300 K) at 66 to 73 K/ps, with its pressure corrected to DFT's, to 45% of their starting temperature, and then to 300 K in a few ps. VASP, in r²SCAN+rVV10 without spin, then relaxed each glass's atoms and volume at 0 K. Springs kept the hot anions from pairing. So fast a quench leaves more disorder than a real glass has, and the composition may really crystallise or unmix.", "cell": "Number 3 of 6. One cell's values scatter about the glass's.", "atoms_in_the_cell": {"Ge": 7, "Nb": 3, "O": 69, "Ta": 7, "Ti": 15}, "structure": {"method": "A learned potential's quench, last relaxed in r²SCAN+rVV10 by our DFT code.", "cubic_cell_side_angstrom": 11.042, "positions_angstrom": {"Ge": [[3.06, 6.25, 8.33], [1.76, 3.96, 4.85], [5.2, 8.33, 8.87], [0.14, 1.46, 5.79], [2.14, 3.23, 1.85], [4.22, 4.56, 10.9], [7.27, 1.66, 5.53]], "Nb": [[8.93, 6.48, 3.34], [10.64, 9.65, 10.16], [7.48, 1.36, 2.2]], "O": [[1.55, 8.18, 2.62], [6.31, 9.46, 8.03], [8.13, 3.77, 8.67], [8.64, 9.05, 6.48], [10.87, 1.63, 4.11], [9.86, 0.76, 6.74], [4.18, 2.92, 10.37], [9.18, 5.07, 1.89], [5.91, 4.91, 11.01], [6.75, 0.47, 0.61], [1.14, 2.75, 0.54], [10.72, 0.51, 10.41], [3.45, 10.08, 1.54], [5.75, 0.94, 3.02], [1.14, 11.0, 6.15], [1.5, 5.58, 5.46], [6.35, 10.96, 5.63], [6.7, 8.78, 1.33], [10.22, 10.16, 4.48], [10.29, 4.83, 6.99], [10.35, 7.68, 10.35], [9.38, 1.56, 1.81], [3.35, 5.68, 9.94], [8.34, 10.48, 2.6], [10.61, 4.91, 9.95], [3.42, 2.18, 2.31], [2.19, 0.99, 9.41], [1.36, 9.4, 10.79], [5.23, 9.24, 10.36], [3.94, 10.47, 7.08], [1.11, 0.21, 2.41], [2.73, 8.55, 5.08], [3.77, 5.12, 7.19], [3.43, 3.39, 4.84], [6.47, 4.58, 7.02], [10.64, 6.86, 3.88], [5.87, 7.94, 5.71], [8.56, 2.91, 6.2], [5.22, 5.52, 4.73], [5.42, 0.64, 9.21], [2.69, 6.18, 3.43], [5.79, 2.61, 5.07], [8.19, 0.97, 9.4], [10.58, 2.59, 8.66], [7.78, 7.85, 3.92], [1.19, 3.82, 3.19], [3.45, 0.41, 4.54], [8.53, 9.67, 10.54], [3.63, 7.91, 8.18], [3.77, 7.32, 0.81], [7.06, 1.44, 7.29], [10.71, 9.68, 8.31], [1.04, 2.94, 6.13], [8.36, 5.39, 4.87], [5.91, 6.76, 9.07], [0.38, 8.19, 5.99], [9.17, 7.48, 1.62], [3.16, 4.66, 1.31], [4.91, 8.14, 3.09], [1.92, 3.47, 8.86], [4.33, 2.27, 7.33], [8.23, 6.27, 7.91], [8.14, 1.47, 4.06], [8.18, 5.75, 10.74], [0.73, 6.02, 1.15], [6.81, 5.94, 2.6], [7.05, 3.15, 1.78], [10.46, 9.79, 1.41], [1.35, 6.11, 8.18]], "Ta": [[10.26, 0.23, 2.88], [8.47, 4.8, 6.63], [4.78, 8.82, 1.26], [10.39, 9.69, 6.34], [1.42, 7.27, 4.53], [4.92, 4.23, 6.0], [10.11, 6.13, 0.26]], "Ti": [[8.45, 9.17, 1.32], [5.99, 7.12, 4.04], [7.32, 4.87, 1.28], [6.87, 9.3, 6.24], [4.38, 1.75, 3.8], [2.83, 10.27, 5.73], [0.7, 1.9, 9.99], [7.24, 5.5, 9.15], [8.79, 2.13, 8.15], [0.4, 4.55, 8.39], [3.3, 2.32, 8.91], [5.31, 0.66, 7.46], [2.37, 6.54, 1.75], [6.95, 10.86, 10.05], [1.56, 9.74, 1.56]]}}, "density": {"method": "The volume that VASP's r²SCAN+rVV10 gave after the learned potential's quench.", "known_error": "It was 4% from the measured density (root mean square) in 45 oxide glasses and dense films.", "g_per_cm3": 4.78}, "thermal_conductivity": {"method": "Calculated by the harmonic theory of Allen and Feldman, in r²SCAN+rVV10 without spin, by our plane-wave PAW DFT code. That relaxed the cell's atoms again at its volume, to 0.003 eV/Å, and found its force constants by perturbation theory, at 500 eV and Γ. They were interpolated to 4×4×4 wavevectors, with the long-ranged forces of the Born charges. A mode's diffusivity sums its couplings to the others by the heat flux, and we gave that sum's delta function a Gaussian's standard deviation of 1.1 meV, which is four spacings of the lower half of the modes. The modes have Bose–Einstein statistics, and the structure is frozen at every temperature. Anharmonicity, the long free paths of sound waves, any electrons' heat and a film's interfaces are left out.", "known_error": "It usually reads low, and it failed its check on films. For about 55 bulk oxide glasses at room temperature, it gave a median 0.8 of the measured value, and 0.65 to 1.1 for eight in ten. About a quarter of those were measured as diffusivities, which we multiplied by our own heat capacities. For 19 oxide and nitride films the median was 0.8 too, but that range was 0.5 to 1.6, and it predicted the changes between one laboratory's films no better than assuming none. In–Zn and In–Ga–Zn oxides read 0.45 to 0.75, and no oxide of Hf or Zr could be checked. Other temperatures are nearly unchecked, and the cold values can be much lower still, as Si₃N₄'s was at 100 K.", "at_300_k_w_per_m_k": 0.788, "along_x_y_and_z_at_300_k_w_per_m_k": [0.833, 0.725, 0.807], "by_temperature_w_per_m_k": {"100 K": 0.401, "150 K": 0.553, "200 K": 0.657, "250 K": 0.733, "300 K": 0.788, "400 K": 0.861, "500 K": 0.904, "600 K": 0.931}}, "dielectric_response": {"method": "Perturbation theory in r²SCAN+rVV10 by our DFT code, on a shifted 2×2×2 mesh, with the ions' part from the harmonic modes at Γ. One soft mode can dominate that part in a cell.", "known_error": "These weren't themselves checked against measurements. In 356 oxide cells both constants were a median 2% above those of a method in VASP, whose static constant erred by about 25% against measured oxides. That one was 1.6 to 1.8 times too high for five of nine films with much La or Zr, and only 0.4 to 0.6 of the four highest measured constants, those of Nb₂O₅, SrTa₂O₆, LaLuO₃ and a bismuth borate.", "electronic_dielectric_constant": 4.32, "static_dielectric_constant": 18.2, "mean_born_charges_e": {"Ge": 3.9, "Nb": 6.7, "O": -2.41, "Ta": 6.48, "Ti": 4.92}}, "run_times": ["r²SCAN+rVV10 relaxation, perturbation theory with a field and Allen–Feldman sums in our DFT code (101 atoms): 698 s on 16 vCPUs (AMD EPYC)."]}